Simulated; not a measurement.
{"formula": "Co2P3O10", "space_group": "P2_1/m", "property": "magnetic ground state among collinear orders", "method": {"name": "r²SCAN+U (U = 2.3 eV on Co)", "program": "dft", "known_error": "On oxides and halides with a U in our tests, it told rightly whether a magnet has a net moment or is an antiferromagnet in 158 of 184, missed measured ordered moments by 0.3 μB on average, and gave an order to 10 of 11 that really have none. Its competing phases and elements may have used any of our builds. Put on one zero, their energies agreed within 0.13 meV per atom in nine of ten, but about one magnetic run in fifty ended in another state."}, "notes": ["The moments are spins alone, and a site's is that within a sphere whose radius is about 0.4 of its atom's shortest bond.", "A label such as O1 counts that element's sites, in the structure's order.", "In our tests on oxides, the gap in r²SCAN with a U missed measured ones by 0.5 eV on average, and was about as often too wide as too narrow."], "caution": "Some of these results are doubtful; see the notes after them.", "structure": {"cell": {"a": 4.669, "b": 8.359, "c": 8.879, "beta": 98.58}, "sites": [["Co", "4f", 0.0514, 0.071, 0.3307], ["P", "2e", 0.3336, 0.25, 0.8129], ["P", "2e", 0.4751, 0.25, 0.1491], ["P", "2e", 0.6114, 0.25, 0.5399], ["O", "2e", 0.2993, 0.25, 0.4553], ["O", "2e", 0.5238, 0.25, 0.9759], ["O", "2e", 0.5956, 0.25, 0.7163], ["O", "2e", 0.7881, 0.25, 0.2346], ["O", "4f", 0.1702, 0.0977, 0.7874], ["O", "4f", 0.2266, 0.597, 0.4897], ["O", "4f", 0.3158, 0.0985, 0.1802]], "relaxed_in": "r²SCAN+U (U = 2.3 eV on Co)", "starting_structure": "a calculated one from the Alexandria database"}, "values": {"magnetic_order": "antiferromagnetic", "kind_of_order_is_decided_in_this_method": false, "net_moment_μB_per_formula_unit": 0.0, "site_moments_μB": {"Co": [2.83, -2.83], "O1": [0.08, -0.08], "O4": [0.1, -0.1], "O5": [0.05, -0.05], "O6": [0.06, -0.06], "O7": [0.1, -0.1]}, "list_of_orders": [{"order": "the ground state's order (spins opposed in none of the Co–Co pairs at 2.99 Å, none at 3.33 Å, all at 4.67 Å and none at 5.94 Å)", "energy_meV_per_magnetic_atom": -11.8}, {"order": "spins opposed in none of the Co–Co pairs at 2.99 Å, none at 3.33 Å, all at 4.67 Å and all at 5.94 Å", "energy_meV_per_magnetic_atom": -11.5}, {"order": "spins opposed in none of the Co–Co pairs at 2.99 Å, all at 3.33 Å, all at 4.67 Å and none at 5.94 Å", "energy_meV_per_magnetic_atom": -10.7}, {"order": "spins opposed in none of the Co–Co pairs at 2.99 Å, all at 3.33 Å, all at 4.67 Å and all at 5.94 Å", "energy_meV_per_magnetic_atom": -10.7}, {"order": "parallel spins", "energy_meV_per_magnetic_atom": 0}, {"order": "spins opposed in all of the Co–Co pairs at 2.99 Å, none at 3.33 Å, none at 4.67 Å and all at 5.94 Å", "energy_meV_per_magnetic_atom": 66}]}, "ground_state": {"method": "r²SCAN+U", "program": "dft", "energy_above_hull_meV_per_atom": 27}, "notes_on_the_results": {"notes": ["By their coarse meshes of k-points, the list's energies can be several meV off.", "Spins are parallel out to 3.33 Å, and opposed in all of the Co–Co pairs at 4.67 Å and in all at 4.92 Å. The spins form alternating (100) layers, 4.6 Å apart.", "This is the lowest state found from 19 collinear starts. The list's distances and energies, per Co, are from rougher runs with fewer k-points, on the structure relaxed from parallel spins. With the full k-points, and relaxed only where that promised a gain, this state lies 11.6 meV per Co below parallel spins. Relaxing this order promised next to no gain, so its structure is the one to which the parallel start relaxed. The list leaves out further states, from −10.5 up. In the list, the state at +66 is a metal.", "The electrons with a U may settle in several states, and this is the lowest that a search found in this cell."]}}